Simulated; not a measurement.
{"title": "AsH₃(g) → AsH₂* + H*, at an adatom and the nearest rest atom (bare Al and bare Al) on AlN(0001)-2×2 with Al adatoms", "sort": "dissociative adsorption", "process": "epitaxy on AlN from the vapour, or its doping, pretreatment or contamination", "equation": "AsH₃(g) → AsH₂* + H*", "surface": "AlN(0001)-2×2 with Al adatoms: the face that ends in Al, with one adatom over a second-layer atom (the T4 site) and one rest atom in each 2×2 unit. It is clean. The site is an adatom and the nearest rest atom (Al and Al), which are bare. In the equation, * marks a group on the surface.", "molecules": ["arsine"], "series": [{"series": "dissociative adsorption, as the reaction changes (crystal: AlN; face: (0001)-2×2 with metal adatoms; cover of the other sites: none; at an adatom and the nearest rest atom (bare Al and bare Al))", "what_changes": "the reaction", "here": "AsH₃(g) → AsH₂* + H*"}, {"series": "dissociative adsorption, as the crystal changes (reaction: AsH₃(g) → AsH₂* + H*; face: (0001)-2×2 with metal adatoms; cover of the other sites: none; site: an adatom and the nearest rest atom)", "what_changes": "the crystal", "here": "AlN, at an adatom and the nearest rest atom (bare Al and bare Al)"}, {"series": "dissociative adsorption, as the face changes (reaction: AsH₃(g) → AsH₂* + H*; crystal: AlN; cover of the other sites: none)", "what_changes": "the face", "here": "(0001)-2×2 with metal adatoms, at an adatom and the nearest rest atom (bare Al and bare Al)"}], "method": {"slab": "The slab has 8 atomic layers, and was built at the bulk's r²SCAN+rVV10 lattice constants. Its lowest two layers are held, as is the underside's ending of H on three dangling bonds in four and BF₃ on the fourth. The top's reconstruction and cover were chosen, and weren't tested against others. For this record DFT relaxed all but the 45 held atoms of the slab's 120 (Al₅₁B₃N₄₈H₉F₉), in a periodic cell of 10.75 by 10.75 Å at 120° (1.00 nm²) that is 27.5 Å high. Any DFT that went into making the slab beforehand, as for its lattice constants, was done in our DFT code, another plane-wave PAW code.", "dft": "Plane-wave PAW DFT in VASP 6.6.1, with a cutoff of 500 eV, a 2×2 mesh of k-points shifted from Γ by 0.5 and 0.5 of a step, Gaussian smearing of 0.02 eV and a dipole correction. Each gas is one molecule in a box, at the same cutoff. The PAW datasets are VASP's Al, As_d, B_GW, F_GW_new, H_GW and N_GW_new, whose projectors are applied in real space on slabs. Structures were converged on r²SCAN+rVV10's own forces, to 0.03 eV/Å unless a doubt says otherwise, by our optimiser, in which a learned potential only chooses the next point. Each energy is then a single point from a fresh start, with its total moment held at a whole number. Where a closed shell on a slab had orbitals that polarise easily, or a narrow gap, a start with opposed moments was tried too, and a triplet if that won, if the gap was narrow or, in r²SCAN+rVV10, if one atom had filled and empty levels close together. A molecule with a small gap was tried at other total moments. Other methods began from r²SCAN+rVV10's moments, and on a slab kept an open shell's total. The lowest state is given, and that search can miss a lower one. The values in HSE06-D3(BJ), rev-vdW-DF2 and RPBE are such single points on r²SCAN+rVV10's structures, and not those methods' own minima or saddles. RPBE has no dispersion term, so can put a state that dispersion binds, as it does a large adsorbed molecule, far too high. Short launches in RPBE start each run, seed its spins, and print the charges of r²SCAN+rVV10's orbitals, which they then hold still. Their energies and forces, of which VASP can warn, aren't used.", "search": "Paths were searched with the potential PET-MAD (PET-MAD-S 1.6, learned from r²SCAN without spin), with D3(BJ) added. From 2 choices of reacting atoms it relaxed 112 poses with the bonds half made, tried to climb from 18 of them to saddles, and drove the bonds from 10 other starts, and found 8 paths, repeats included. The choices were of these sorts: AsH₂ goes to the Al adatom and H to the Al rest atom; AsH₂ goes to the Al rest atom and H to the Al adatom. 3 of the lowest paths were then tried in DFT. The record gives one that runs downhill from the gas if there is one, and otherwise the lowest, preferring those without side reactions. Each saddle has a negative curvature in DFT, and was followed down on both sides. A lower path, or another reaction altogether, may exist. Any barrier between the gas and the path's start wasn't searched for in DFT.", "zero_point_terms": "They are harmonic, from the vibrations of 12 atoms at and around the reacting bonds, with all the others held. Each is for r²SCAN+rVV10's own states, and needn't suit a method whose value is between others. DFT's are from central differences of 0.03 Å, which soften the turning of an X–H, so that a free H₂'s or HF's reads up to about 200i cm⁻¹. "}, "known_errors": ["This sort of step missed our check against measurements. Against 3 measured activation energies of hydrides' and HCl's sticking on Si(001) and Ge(001), with zero-point terms added and the lowest of our mechanisms for each, r²SCAN+rVV10 was off by 0.33 eV on average (98% of their mean size), and too low in each. On the same structures the error was 0.26 eV (77%) in HSE06-D3(BJ), 0.21 eV (62%) in rev-vdW-DF2, 0.19 eV (57%) in RPBE. An apparent activation energy of sticking is only a rough measure of the saddle's energy from the gas. These checks, and any counts of repeated searches, are from calculations in our DFT code, another code. On our DFT code's structures for 81 cases, VASP's barriers and energies differed from that code's by a mean 0.016 eV in r²SCAN+rVV10 (1.4% of their mean size), by 0.009 eV or less in HSE06-D3(BJ) and RPBE (under 1%), and by 0.031 eV in rev-vdW-DF2 (3%). In the 38 quickest of 64 cases that were repeated whole, r²SCAN+rVV10's values differed by a median 0.013 eV (1%). But three of those searches ended with another path or site, and had values up to fourfold, or 1.5 eV, apart.", "In 94 random steps of this kind, a second search with two to four times the tries found a path more than 0.1 eV lower, or one with no barrier, in 6, where barriers averaged 1.0 eV. Six slower ones hadn't ended, and neither search can find a mechanism that wasn't among its routes.", "In our DFT code, a finer k-mesh moved barriers and reaction energies by under 0.01 eV on average (under 1%), and by 0.17 eV at most.", "Energies are electronic ones, extrapolated to no smearing, with no zero-point, thermal or entropy terms and no spin–orbit coupling. They hold for this slab and coverage, and the slab's size wasn't varied for this case."], "doubts": ["Some of these results are doubtful; see the notes after them."], "reacting_bonds": {"site_and_mechanism": "AsH₂ goes to the Al rest atom and H to the Al adatom", "bonds_to_form": ["As121–Al3", "H122–Al119"], "bonds_to_break": ["As121–H122"]}, "outcome": "One saddle was found on the path.", "values": [{"quantity": "barrier", "definition": "The energy of the saddle less that of the path's start.", "eV": {"r²SCAN+rVV10": 0.51, "HSE06-D3(BJ)": 0.57, "rev-vdW-DF2": 0.46, "RPBE": 0.51}, "agreement": "The slab's 3 methods with dispersion span 0.11 eV, or 22% of r²SCAN+rVV10's value.", "zero_point_term_to_add_eV": {"r²SCAN+rVV10": -0.11}}, {"quantity": "saddle's energy from the gas", "definition": "The energy of the saddle less that of the reactants apart. It's negative where the saddle lies below the gas's level.", "eV": {"r²SCAN+rVV10": -0.65, "HSE06-D3(BJ)": -0.89, "rev-vdW-DF2": -0.56, "RPBE": 0.05}, "agreement": "The slab's 3 methods with dispersion agree on the sign, and span 0.33 eV, or 51% of r²SCAN+rVV10's value. RPBE, without dispersion, has the opposite sign to r²SCAN+rVV10.", "zero_point_term_to_add_eV": {"r²SCAN+rVV10": -0.03}}, {"quantity": "reverse barrier, with further reactions", "definition": "The energy of the saddle less that of the path's end. It isn't that of the equation as written, since other bonds have changed too (in the path's end, Al119–As121 formed).", "eV": {"r²SCAN+rVV10": 1.52, "HSE06-D3(BJ)": 1.53, "rev-vdW-DF2": 1.47, "RPBE": 1.49}, "agreement": "The slab's 3 methods with dispersion span 0.06 eV, or 4% of r²SCAN+rVV10's value.", "zero_point_term_to_add_eV": {"r²SCAN+rVV10": -0.09}}, {"quantity": "adsorption energy", "definition": "The energy of the path's start less that of the reactants apart. It's negative where the gas binds, before it reacts. Only places near the reacting sites were searched.", "eV": {"r²SCAN+rVV10": -1.16, "HSE06-D3(BJ)": -1.46, "rev-vdW-DF2": -1.02, "RPBE": -0.46}, "agreement": "The slab's 3 methods with dispersion agree on the sign, and span 0.44 eV, or 38% of r²SCAN+rVV10's value. RPBE, without dispersion, has the same sign as r²SCAN+rVV10.", "zero_point_term_to_add_eV": {"r²SCAN+rVV10": 0.08}}, {"quantity": "reaction energy, with further reactions", "definition": "The energy of the path's end less that of the reactants apart. It's negative where the step releases energy. The product is the minimum in which this path ends, and may not be the lowest. It isn't that of the equation as written, since other bonds have changed too (in the path's end, Al119–As121 formed).", "eV": {"r²SCAN+rVV10": -2.17, "HSE06-D3(BJ)": -2.41, "rev-vdW-DF2": -2.02, "RPBE": -1.43}, "agreement": "The slab's 3 methods with dispersion agree on the sign, and span 0.39 eV, or 18% of r²SCAN+rVV10's value. RPBE, without dispersion, has the same sign as r²SCAN+rVV10.", "zero_point_term_to_add_eV": {"r²SCAN+rVV10": 0.06}}, {"quantity": "reaction energy to the lowest product found", "definition": "The same equation's energy, to the lowest product of a separate search over sites and conformers, which a learned potential proposed and DFT relaxed. No path to that product was calculated. This case's series take this value. Its route or site, before it relaxed: from the end of another path that DFT followed. In it Al3 is bonded to H122, N15, N17 and N13; Al119 is bonded to As121, Al4 and Al6; As121 is bonded to H123, H124, Al119 and Al1; H122 is bonded to Al3.", "eV": {"r²SCAN+rVV10": -2.32, "HSE06-D3(BJ)": -2.58, "rev-vdW-DF2": -2.13, "RPBE": -1.48}, "agreement": "The slab's 3 methods with dispersion agree on the sign, and span 0.45 eV, or 19% of r²SCAN+rVV10's value. RPBE, without dispersion, has the same sign as r²SCAN+rVV10."}], "rate_constants": {"about": "log₁₀ of rates in s⁻¹ over one saddle at one site, by harmonic transition-state theory. Each takes its method's energies, and r²SCAN+rVV10's quantum vibrations of the atoms that the zero-point terms cover, with those under 50 cm⁻¹ raised to that. The spread is that of the methods with dispersion. It isn't the whole error, since tunnelling, other paths, anharmonic motion and the other atoms' entropy are left out. None is given where a barrier is too low for the theory, or from a molecule that the method binds by under 3kT. They haven't been checked against measurements, and aren't rates of growth or etching.", "tables": [{"of": "From the gas over the saddle. It's for a free site and an ideal gas at 1 Torr, and holds while adsorbed molecules mostly desorb again. None is given where they would mostly fill the site.", "rates": [{"celsius": 1100, "log10_per_second": {"r²SCAN+rVV10": null, "HSE06-D3(BJ)": null, "rev-vdW-DF2": 4.3, "RPBE": 2.1}}, {"celsius": 1350, "log10_per_second": {"r²SCAN+rVV10": 4.4, "HSE06-D3(BJ)": null, "rev-vdW-DF2": 4.1, "RPBE": 2.2}}, {"celsius": 1600, "log10_per_second": {"r²SCAN+rVV10": 4.2, "HSE06-D3(BJ)": null, "rev-vdW-DF2": 4.0, "RPBE": 2.4}}]}, {"of": "From the path's start over the saddle. The molecule can desorb instead, so this doesn't rank gases by how readily they react.", "rates": [{"celsius": 1100, "log10_per_second": {"r²SCAN+rVV10": 11.5, "HSE06-D3(BJ)": 11.3, "rev-vdW-DF2": 11.7, "RPBE": 11.5}, "spread_in_decades": 0.4}, {"celsius": 1350, "log10_per_second": {"r²SCAN+rVV10": 11.8, "HSE06-D3(BJ)": 11.6, "rev-vdW-DF2": 11.9, "RPBE": null}, "spread_in_decades": 0.3}, {"celsius": 1600, "log10_per_second": {"r²SCAN+rVV10": 12.0, "HSE06-D3(BJ)": 11.8, "rev-vdW-DF2": 12.1, "RPBE": null}, "spread_in_decades": 0.3}]}]}, "notes": ["HSE06-D3(BJ)'s exact exchange is on VASP's coarser grid (PRECFOCK = Fast). "], "states": {"about": "All of these are r²SCAN+rVV10's, unless a key names another method. An atom's number is its place in the cell, and a bonded neighbour is any atom within about 1.3 times the sum of the covalent radii, which at a saddle can be a mere contact. Energies count from the surface before the step, with any arriving gas far away. An imaginary wavenumber is from DFT's curvature along a direction that the optimiser's model gave, so its size is roughly a lower limit. Stiff vibrations are the harmonic ones above 1300 cm⁻¹, of the atoms around the reacting bonds alone. A slab's gap and edges are those of the whole thin slab at its k-points, surface states and underside included, so they aren't the material's own. Those points omit Γ, so they can overstate even the slab's gap, and serve only to compare states. Where a molecule has no bound empty level, its LUMO is a state of its box. The dipole is the whole cell's, and is positive where its positive end is on top. Bader's charges are from VASP's smooth valence density, in basins that critic2 found, and in tests lay up to 0.23 e from those of our DFT code (about 6% of Si's, and 10% of H's). Bader's charges are left out where their basins were doubtful, and on a slab with covalent bonds between like atoms, where their signs can mislead. Hirshfeld's are on another scale, and are usually several times smaller. ", "in_order": [{"state": "the surface before the step", "is": "a minimum", "bonded_neighbours_Å": {"Al3": "N17 1.86, N13 1.86, N15 1.86", "Al119": "Al6 2.53, Al4 2.53, Al1 2.53"}, "hirshfeld_charges_e": {"Al3": 0.49, "Al119": -0.02}, "gap_eV": {"r²SCAN+rVV10": 1.51, "HSE06-D3(BJ)": 1.88}, "band_edges_from_the_vacuum_eV": {"r²SCAN+rVV10": {"highest_filled": -4.51, "lowest_empty": -3.0}, "HSE06-D3(BJ)": {"highest_filled": -4.66, "lowest_empty": -2.78}}, "dipole_e_Å": 0.69}, {"state": "the arriving gas", "is": "a molecule of AsH₃", "lengths_Å": {"As121–H122": 1.52}, "stiff_vibrations_per_cm": [2180, 2200, 2201], "bonded_neighbours_Å": {"As121": "H124 1.52, H123 1.52, H122 1.52", "H122": "As121 1.52"}, "bader_charges_e": {"As121": 0.73, "H122": -0.24}, "hirshfeld_charges_e": {"As121": 0.09, "H122": -0.03}, "homo_lumo_gap_eV": {"r²SCAN+rVV10": 6.74, "HSE06-D3(BJ)": 6.83}}, {"state": "the path's start", "is": "a minimum", "energy_eV": -1.16, "lengths_Å": {"As121–Al3": 2.55, "H122–Al119": 3.49, "As121–H122": 1.51}, "stiff_vibrations_per_cm": [2189, 2210, 2211], "bonded_neighbours_Å": {"Al3": "N17 1.89, N13 1.89, N15 1.89, As121 2.55", "Al119": "Al4 2.50, Al1 2.54, Al6 2.54", "As121": "H122 1.51, H123 1.51, H124 1.51, Al3 2.55", "H122": "As121 1.51"}, "hirshfeld_charges_e": {"Al3": 0.37, "Al119": -0.04, "As121": 0.17, "H122": -0.01}, "gap_eV": {"r²SCAN+rVV10": 1.45, "HSE06-D3(BJ)": 1.85}, "dipole_e_Å": 0.9}, {"state": "the saddle", "is": "a saddle", "energy_eV": -0.65, "lengths_Å": {"As121–Al3": 2.49, "H122–Al119": 2.14, "As121–H122": 1.7}, "angles_deg": {"H122–As121–Al3": 92, "As121–H122–Al119": 126}, "imaginary_wavenumber_per_cm": 768, "stiff_vibrations_per_cm": [2076, 2190], "bonded_neighbours_Å": {"Al3": "N15 1.90, N17 1.90, N13 1.92, As121 2.49", "Al119": "Al4 2.51, Al6 2.55, Al1 2.59", "As121": "H124 1.51, H123 1.52, H122 1.70, Al3 2.49", "H122": "As121 1.70"}, "hirshfeld_charges_e": {"Al3": 0.36, "Al119": 0.02, "As121": 0.08, "H122": -0.05}, "gap_eV": {"r²SCAN+rVV10": 1.32, "HSE06-D3(BJ)": 1.71}, "dipole_e_Å": 0.8}, {"state": "the path's end", "is": "a minimum", "energy_eV": -2.17, "lengths_Å": {"As121–Al3": 2.62, "H122–Al119": 1.76, "As121–H122": 2.8}, "stiff_vibrations_per_cm": [1734, 2035, 2214], "bonded_neighbours_Å": {"Al3": "N17 1.91, N13 1.92, N15 1.93, As121 2.62", "Al119": "H122 1.76, Al6 2.55, Al4 2.78, As121 2.58", "As121": "H124 1.51, H123 1.53, Al119 2.58, Al3 2.62", "H122": "Al1 1.65, Al119 1.76"}, "hirshfeld_charges_e": {"Al3": 0.37, "Al119": 0.08, "As121": 0.02, "H122": -0.13}, "gap_eV": {"r²SCAN+rVV10": 1.26, "HSE06-D3(BJ)": 1.65}, "dipole_e_Å": 0.68, "other_bonds_since_the_reactants": "Al1–H122 and Al119–As121 formed"}]}, "structures": {"about": "Positions in Å of the reacting groups and the atoms that hold them, with the vacuum along +z. The slab is periodic in its plane, so two bonded atoms may be printed a cell apart. The minima and saddles are r²SCAN+rVV10's.", "the path's start": "Al1 3.60 0.02 16.14; Al3 0.90 1.55 16.08; Al4 6.26 1.55 16.14; Al6 3.60 3.07 16.15; N13 1.80 -0.01 15.51; N15 -0.90 1.55 15.51; N17 1.80 3.11 15.51; Al119 4.54 1.55 17.95; As121 0.90 1.54 18.63; H122 1.55 0.38 19.33; H123 -0.43 1.56 19.33; H124 1.58 2.69 19.34", "the saddle": "Al1 3.61 0.02 16.11; Al3 0.88 1.56 16.13; Al4 6.27 1.53 16.12; Al6 3.59 3.08 16.14; N13 1.80 0.00 15.52; N15 -0.91 1.55 15.51; N17 1.79 3.12 15.51; Al119 4.55 1.58 17.95; As121 1.19 1.32 18.60; H122 2.71 0.59 18.38; H123 -0.05 1.07 19.46; H124 1.67 2.62 19.21", "the path's end": "Al1 3.59 0.04 15.96; Al3 0.91 1.56 16.22; Al4 6.21 1.55 16.17; Al6 3.58 3.06 16.12; N13 1.79 0.01 15.50; N15 -0.90 1.56 15.56; N17 1.78 3.11 15.50; Al119 4.28 1.72 18.16; As121 1.76 1.63 18.70; H122 3.83 0.11 17.59; H123 0.82 0.93 19.69; H124 1.45 3.05 19.10"}, "notes_on_the_results": {"doubts": ["At the path's end both halves lie nearest to Al119, for the atoms' sizes. So one hasn't wholly moved to its own site, and the way on to there wasn't calculated.", "By the path's end, Al119–As121 formed too. The equation doesn't show that, and the energies include it.", "In the lowest product the surface's own Al1–Al119 parted too. The equation doesn't show that, and its energy includes it."]}, "run_times": ["relaxations with the learned potential PET-MAD and D3(BJ) (120 atoms): 44 s on 8 vCPUs (AMD EPYC).", "search for the step's paths with the learned potential PET-MAD and D3(BJ) (124 atoms): 2,744 s on 16 vCPUs (Intel Xeon).", "r²SCAN+rVV10 relaxation in VASP, with the learned potential PET-MAD choosing the steps, 8 runs (120 to 124 atoms): 722 to 2,112 s each on 32 vCPUs (AMD EPYC, Intel Xeon).", "r²SCAN+rVV10 single point in VASP, after a rough start in RPBE, 11 runs (120 to 124 atoms): 280 to 2,520 s each on 32 vCPUs (AMD EPYC, Intel Xeon).", "r²SCAN+rVV10 relaxation of a molecule in VASP, with the learned potential PET-MAD choosing the steps (4 atoms): 108 s on 8 vCPUs (AMD EPYC).", "r²SCAN+rVV10 single point of a molecule in VASP, after a rough start in RPBE (4 atoms): 115 s on 8 vCPUs (AMD EPYC).", "r²SCAN+rVV10 search for saddles and their ends in VASP, with the learned potential PET-MAD choosing the steps (124 atoms): 25,143 s on 32 vCPUs (Intel Xeon).", "search for the lowest product with the learned potential PET-MAD and D3(BJ) (124 atoms): 361 s on 16 vCPUs (AMD EPYC).", "rev-vdW-DF2 single point in VASP, after a rough start in RPBE, 5 runs (120 to 124 atoms): 314 to 1,041 s each on 16 vCPUs (AMD EPYC, Intel Xeon).", "RPBE single point in VASP, after a rough start in RPBE, 5 runs (120 to 124 atoms): 285 to 821 s each on 16 vCPUs (AMD EPYC, Intel Xeon).", "HSE06-D3(BJ) single point in VASP, after a rough start in RPBE, 5 runs (120 to 124 atoms): 1,385 to 5,568 s each on 32 vCPUs (AMD EPYC, Intel Xeon).", "rev-vdW-DF2 single point of a molecule in VASP, after a rough start in RPBE (4 atoms): 38 s on 8 vCPUs (Intel Xeon).", "RPBE single point of a molecule in VASP, after a rough start in RPBE (4 atoms): 15 s on 8 vCPUs (Intel Xeon).", "HSE06-D3(BJ) single point of a molecule in VASP, after a rough start in RPBE (4 atoms): 21 s on 8 vCPUs (Intel Xeon).", "r²SCAN+rVV10 force constants by finite differences in VASP, 4 runs (120 to 124 atoms): 6,438 to 12,452 s each on 32 vCPUs (AMD EPYC).", "r²SCAN+rVV10 force constants by finite differences in VASP (4 atoms): 520 s on 8 vCPUs (Intel Xeon)."]}